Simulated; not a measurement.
{"title": "SiCl₂(g) + H* → SiHCl₂*, at a surface Si atom on H-covered Si(001)-2×1, strained by −3.0% in its plane", "sort": "insertion in a surface bond", "process": "epitaxy on Si from the vapour, or its doping, pretreatment or contamination", "equation": "SiCl₂(g) + H* → SiHCl₂*", "surface": "H-covered Si(001)-2×1, strained by −3.0% in its plane: rows of dimers, eight to a cell. Each dangling bond bears H. The site is a surface Si atom. In the equation, * marks a group on the surface.", "molecules": ["dichlorosilylene"], "series": [{"series": "insertion in a surface bond, as the strain changes (reaction: SiCl₂(g) + H* → SiHCl₂*; crystal: Si; face: (001)-2×1; cover of the other sites: H; at a surface Si atom)", "what_changes": "the strain", "here": "strained by −3.0% in its plane"}, {"series": "insertion in a surface bond, as the reaction changes (crystal: Si; face: (001)-2×1; cover of the other sites: H; strain: strained by −3.0% in its plane; at a surface Si atom)", "what_changes": "the reaction", "here": "SiCl₂(g) + H* → SiHCl₂*"}], "method": {"slab": "The slab has 7 atomic layers, and was built, before its strain, at the bulk's r²SCAN+rVV10 lattice constants. Its lowest two layers are held, as is the underside's ending of H. The top's reconstruction and cover were chosen, and weren't tested against others. For this record DFT relaxed all but the 64 held atoms of the slab's 160 (Si₁₁₂H₄₈), in a periodic cell of 14.91 by 14.91 Å at 90° (2.22 nm²) that is 25 Å high.", "dft": "Plane-wave PAW DFT in our DFT code, with a cutoff of 510 eV (around which the plane waves fade out), the single k-point (0.25, 0.25), Gaussian smearing of 0.02 eV and a dipole correction. Each gas is one molecule in a box, at the same cutoff. Structures were converged on r²SCAN+rVV10's own forces, to 0.03 eV/Å unless a doubt says otherwise, by our optimiser, in which a learned potential only chooses the next point. Each energy is then a single point with a search for lower electronic states, magnetic ones included. The values in HSE06-D3(BJ), rev-vdW-DF2, RPBE and ωB97M-V are such single points on r²SCAN+rVV10's structures, and not those methods' own minima or saddles. RPBE has no dispersion term, so can put a state that dispersion binds, as it does a large adsorbed molecule, far too high.", "search": "Paths were searched with the potential PET-MAD (PET-MAD-S 1.6, learned from r²SCAN without spin), with D3(BJ) added. From 1 choice of reacting atoms it relaxed 112 poses with the bonds half made, tried to climb from 18 of them to saddles, and drove the bonds from 10 other starts, and found 20 paths, repeats included. 3 of the lowest paths were then tried in DFT. The record gives one that runs downhill from the gas if there is one, and otherwise the lowest, preferring those without side reactions. Each saddle has a negative curvature in DFT, and was followed down on both sides. A lower path, or another reaction altogether, may exist. Any barrier between the gas and the path's start wasn't searched for in DFT.", "zero_point_terms": "They are harmonic, from the vibrations of 9 atoms at and around the reacting bonds, with all the others held. Each is for r²SCAN+rVV10's own states, and needn't suit a method whose value is between others.", "warnings": "The optimiser's points go through the program's interface for dynamics, which can warn of a trajectory's energy whenever the search jumps to an unrelated structure. A real change of electronic state at a given structure shows against its single point, and is then listed as a doubt."}, "known_errors": ["This sort of step hasn't been checked against measurements. Where 17 of our saddles' energies from the gas were set against experiments, mostly for small molecules on silicon and metals, r²SCAN+rVV10 was off by 0.38 eV on average (70% of their mean size), and too low in 16. On the same structures the error was 0.30 eV (55%) in rev-vdW-DF2, 0.28 eV (51%) in RPBE.", "In 94 random steps of this kind, a second search with two to four times the tries found a path more than 0.1 eV lower, or one with no barrier, in 6, where barriers averaged 1.0 eV. Six slower ones hadn't ended, and neither search can find a mechanism that wasn't among its routes.", "On our structures, mostly of non-metals, VASP's single points repeated 133 of r²SCAN+rVV10's barriers to 0.008 eV on average (1% of their mean size), and 159 reaction energies to 0.012 eV (1%). A finer k-mesh moved such values by under 0.01 eV on average (under 1%), and by 0.17 eV at most.", "Energies are electronic ones, extrapolated to no smearing, with no zero-point, thermal or entropy terms and no spin–orbit coupling. They hold for this slab and coverage, and the slab's size wasn't varied for this case."], "reacting_bonds": {"site_and_mechanism": "the Si atom enters the Si–H bond", "bonds_to_form": ["Si161–Si11", "Si161–H159"], "bonds_to_break": ["Si11–H159"]}, "outcome": "One saddle was found on the path.", "values": [{"quantity": "barrier", "definition": "The energy of the saddle less that of the path's start.", "eV": {"r²SCAN+rVV10": 0.5, "HSE06-D3(BJ)": 0.68, "rev-vdW-DF2": 0.58, "RPBE": 0.42, "ωB97M-V": 0.73}, "agreement": "The slab's 4 methods with dispersion span 0.23 eV, or 46% of r²SCAN+rVV10's value.", "zero_point_term_to_add_eV": {"r²SCAN+rVV10": -0.02}}, {"quantity": "saddle's energy from the gas", "definition": "The energy of the saddle less that of the reactants apart. It's negative where the saddle lies below the gas's level.", "eV": {"r²SCAN+rVV10": -0.05, "HSE06-D3(BJ)": -0.19, "rev-vdW-DF2": 0.12, "RPBE": 0.81, "ωB97M-V": 0.29}, "agreement": "The slab's 4 methods with dispersion disagree on the sign, and span 0.48 eV. RPBE, without dispersion, has the opposite sign to r²SCAN+rVV10.", "zero_point_term_to_add_eV": {"r²SCAN+rVV10": -0.01}}, {"quantity": "reverse barrier", "definition": "The energy of the saddle less that of the path's end.", "eV": {"r²SCAN+rVV10": 1.95, "HSE06-D3(BJ)": 1.96, "rev-vdW-DF2": 1.82, "RPBE": 1.86, "ωB97M-V": 2.07}, "agreement": "The slab's 4 methods with dispersion span 0.25 eV, or 13% of r²SCAN+rVV10's value.", "zero_point_term_to_add_eV": {"r²SCAN+rVV10": -0.08}}, {"quantity": "largest rise", "definition": "Each method's own largest rise from one state to a later one, between the reactants and the products, among the states that it calculated. In r²SCAN+rVV10 it's from the path's start to the saddle.", "eV": {"r²SCAN+rVV10": 0.5, "HSE06-D3(BJ)": 0.68, "rev-vdW-DF2": 0.58, "RPBE": 0.81, "ωB97M-V": 0.73}, "agreement": "The slab's 4 methods with dispersion span 0.23 eV, or 46% of r²SCAN+rVV10's value.", "zero_point_term_to_add_eV": {"r²SCAN+rVV10": -0.02}}, {"quantity": "adsorption energy", "definition": "The energy of the path's start less that of the reactants apart. It's negative where the gas binds, before it reacts. Only places near the reacting sites were searched.", "eV": {"r²SCAN+rVV10": -0.54, "HSE06-D3(BJ)": -0.86, "rev-vdW-DF2": -0.46, "RPBE": 0.39, "ωB97M-V": -0.44}, "agreement": "The slab's 4 methods with dispersion agree on the sign, and span 0.42 eV, or 78% of r²SCAN+rVV10's value. RPBE, without dispersion, has the opposite sign to r²SCAN+rVV10.", "zero_point_term_to_add_eV": {"r²SCAN+rVV10": 0.02}}, {"quantity": "reaction energy", "definition": "The energy of the path's end less that of the reactants apart. It's negative where the step releases energy. The product is the minimum in which this path ends, and may not be the lowest.", "eV": {"r²SCAN+rVV10": -1.99, "HSE06-D3(BJ)": -2.15, "rev-vdW-DF2": -1.7, "RPBE": -1.05, "ωB97M-V": -1.78}, "agreement": "The slab's 4 methods with dispersion agree on the sign, and span 0.45 eV, or 23% of r²SCAN+rVV10's value. RPBE, without dispersion, has the same sign as r²SCAN+rVV10.", "zero_point_term_to_add_eV": {"r²SCAN+rVV10": 0.07}}], "rate_constants": {"about": "log₁₀ of rates in s⁻¹ over one saddle at one site, by harmonic transition-state theory. Each takes its method's energies, and r²SCAN+rVV10's quantum vibrations of the atoms that the zero-point terms cover, with those under 50 cm⁻¹ raised to that. The spread is that of the methods with dispersion. It isn't the whole error, since tunnelling, other paths, anharmonic motion and the other atoms' entropy are left out. None is given where a barrier is too low for the theory, or from a molecule that the method binds by under 3kT. They haven't been checked against measurements, and aren't rates of growth or etching.", "tables": [{"of": "From the gas over the saddle. It's for a free site and an ideal gas at 1 Torr, and holds while adsorbed molecules mostly desorb again. None is given where they would mostly fill the site.", "rates": [{"celsius": 400, "log10_per_second": {"r²SCAN+rVV10": 1.2, "HSE06-D3(BJ)": 2.3, "rev-vdW-DF2": 0.0, "RPBE": -5.2, "ωB97M-V": -1.3}, "spread_in_decades": 3.6}, {"celsius": 600, "log10_per_second": {"r²SCAN+rVV10": 1.3, "HSE06-D3(BJ)": 2.2, "rev-vdW-DF2": 0.4, "RPBE": -3.6, "ωB97M-V": -0.6}, "spread_in_decades": 2.8}, {"celsius": 800, "log10_per_second": {"r²SCAN+rVV10": 1.4, "HSE06-D3(BJ)": 2.1, "rev-vdW-DF2": 0.7, "RPBE": -2.6, "ωB97M-V": -0.1}, "spread_in_decades": 2.2}, {"celsius": 1000, "log10_per_second": {"r²SCAN+rVV10": 1.5, "HSE06-D3(BJ)": 2.1, "rev-vdW-DF2": 0.9, "RPBE": -1.8, "ωB97M-V": 0.2}, "spread_in_decades": 1.9}]}, {"of": "From the path's start over the saddle. The molecule can desorb instead, so this doesn't rank gases by how readily they react.", "rates": [{"celsius": 400, "log10_per_second": {"r²SCAN+rVV10": 8.8, "HSE06-D3(BJ)": 7.5, "rev-vdW-DF2": 8.2, "RPBE": null, "ωB97M-V": 7.1}, "spread_in_decades": 1.7}, {"celsius": 600, "log10_per_second": {"r²SCAN+rVV10": 9.7, "HSE06-D3(BJ)": 8.6, "rev-vdW-DF2": 9.2, "RPBE": null, "ωB97M-V": 8.3}, "spread_in_decades": 1.4}, {"celsius": 800, "log10_per_second": {"r²SCAN+rVV10": 10.2, "HSE06-D3(BJ)": 9.3, "rev-vdW-DF2": 9.8, "RPBE": null, "ωB97M-V": 9.1}, "spread_in_decades": 1.1}, {"celsius": 1000, "log10_per_second": {"r²SCAN+rVV10": 10.5, "HSE06-D3(BJ)": 9.8, "rev-vdW-DF2": 10.2, "RPBE": null, "ωB97M-V": 9.6}, "spread_in_decades": 0.9}]}, {"of": "Backwards from the path's end over the saddle.", "rates": [{"celsius": 400, "log10_per_second": {"r²SCAN+rVV10": -1.0, "HSE06-D3(BJ)": -1.1, "rev-vdW-DF2": -0.1, "RPBE": -0.4, "ωB97M-V": -2.0}, "spread_in_decades": 1.9}, {"celsius": 600, "log10_per_second": {"r²SCAN+rVV10": 2.3, "HSE06-D3(BJ)": 2.2, "rev-vdW-DF2": 3.0, "RPBE": 2.7, "ωB97M-V": 1.5}, "spread_in_decades": 1.5}, {"celsius": 800, "log10_per_second": {"r²SCAN+rVV10": 4.3, "HSE06-D3(BJ)": 4.2, "rev-vdW-DF2": 4.9, "RPBE": 4.7, "ωB97M-V": 3.7}, "spread_in_decades": 1.2}, {"celsius": 1000, "log10_per_second": {"r²SCAN+rVV10": 5.7, "HSE06-D3(BJ)": 5.7, "rev-vdW-DF2": 6.2, "RPBE": 6.1, "ωB97M-V": 5.2}, "spread_in_decades": 1.0}]}]}, "states": {"about": "All of these are r²SCAN+rVV10's, unless a key names another method. An atom's number is its place in the cell, and a bonded neighbour is any atom within about 1.3 times the sum of the covalent radii, which at a saddle can be a mere contact. Energies count from the surface before the step, with any arriving gas far away. An imaginary wavenumber is from DFT's curvature along a direction that the optimiser's model gave, so its size is a lower limit. Stiff vibrations are the harmonic ones above 1300 cm⁻¹, of the atoms around the reacting bonds alone. Bader's charges are left out where their basins were doubtful, and on a slab with covalent bonds between like atoms, where their signs can mislead. Löwdin's are on another scale, and are too positive by the electrons that their orbitals miss, as their mean shows. A slab's gap and edges are those of the whole thin slab at its k-points, surface states and underside included, so they aren't the material's own. Those points omit Γ, so they can overstate even the slab's gap, and serve only to compare states. Where a molecule has no bound empty level, its LUMO is a state of its box. The dipole is the whole cell's, and is positive where its positive end is on top.", "in_order": [{"state": "the surface before the step", "is": "a minimum", "lengths_Å": {"Si11–H159": 1.49}, "stiff_vibrations_per_cm": [2159, 2165], "bonded_neighbours_Å": {"Si11": "H159 1.49, Si23 2.33, Si27 2.33, Si12 2.40", "H159": "Si11 1.49"}, "loewdin_charges_e": {"Si11": 0.15, "H159": -0.04, "mean of all atoms": 0.04}, "gap_eV": {"r²SCAN+rVV10": 1.74, "HSE06-D3(BJ)": 2.22}, "band_edges_from_the_vacuum_eV": {"r²SCAN+rVV10": {"highest_filled": -5.13, "lowest_empty": -3.39}, "HSE06-D3(BJ)": {"highest_filled": -5.39, "lowest_empty": -3.17}}, "dipole_e_Å": 0.26}, {"state": "the arriving gas", "is": "a molecule of SiCl₂", "bonded_neighbours_Å": {"Si161": "Cl162 2.08, Cl163 2.08"}, "loewdin_charges_e": {"Si161": 0.6, "mean of all atoms": 0.06}, "homo_lumo_gap_eV": {"r²SCAN+rVV10": 3.3, "HSE06-D3(BJ)": 4.12}}, {"state": "the path's start", "is": "a minimum", "energy_eV": -0.54, "lengths_Å": {"Si161–Si11": 2.86, "Si161–H159": 2.2, "Si11–H159": 1.51}, "stiff_vibrations_per_cm": [2030, 2165], "bonded_neighbours_Å": {"Si11": "H159 1.51, Si27 2.32, Si23 2.32, Si12 2.40, Si161 2.86", "H159": "Si11 1.51", "Si161": "Cl162 2.10, Cl163 2.10, Si10 2.86, Si11 2.86"}, "loewdin_charges_e": {"Si11": 0.17, "H159": -0.03, "Si161": 0.53, "mean of all atoms": 0.04}, "gap_eV": {"r²SCAN+rVV10": 1.72, "HSE06-D3(BJ)": 2.19}, "dipole_e_Å": -0.03, "other_bonds_since_the_reactants": "Si10–Si161 formed"}, {"state": "the saddle", "is": "a saddle", "energy_eV": -0.05, "lengths_Å": {"Si161–Si11": 2.34, "Si161–H159": 1.65, "Si11–H159": 1.88}, "angles_deg": {"H159–Si11–Si161": 44, "Si11–H159–Si161": 83}, "imaginary_wavenumber_per_cm": 399, "stiff_vibrations_per_cm": [1545, 2161], "bonded_neighbours_Å": {"Si11": "H159 1.88, Si27 2.32, Si23 2.32, Si161 2.34, Si12 2.44", "H159": "Si161 1.65, Si11 1.88", "Si161": "H159 1.65, Cl162 2.07, Cl163 2.07, Si11 2.34"}, "loewdin_charges_e": {"Si11": 0.19, "H159": -0.03, "Si161": 0.54, "mean of all atoms": 0.04}, "gap_eV": {"r²SCAN+rVV10": 1.58, "HSE06-D3(BJ)": 2.05}, "dipole_e_Å": 0.01}, {"state": "the path's end", "is": "a minimum", "energy_eV": -1.99, "lengths_Å": {"Si161–Si11": 2.35, "Si161–H159": 1.48, "Si11–H159": 3.25}, "stiff_vibrations_per_cm": [2161, 2225], "bonded_neighbours_Å": {"Si11": "Si27 2.33, Si23 2.33, Si161 2.35, Si12 2.40", "H159": "Si161 1.48", "Si161": "H159 1.48, Cl162 2.06, Cl163 2.06, Si11 2.35"}, "loewdin_charges_e": {"Si11": -0.03, "H159": -0.07, "Si161": 0.8, "mean of all atoms": 0.04}, "gap_eV": {"r²SCAN+rVV10": 1.74, "HSE06-D3(BJ)": 2.22}, "dipole_e_Å": 0.16}]}, "structures": {"about": "Positions in Å of the reacting groups and the atoms that hold them, with the vacuum along +z. The slab is periodic in its plane, so two bonded atoms may be printed a cell apart. The minima and saddles are r²SCAN+rVV10's.", "the path's start": "Si10 2.99 7.46 15.17; Si11 8.19 7.46 15.17; Si12 10.60 7.46 15.18; Si23 7.55 5.58 13.96; Si27 7.55 9.33 13.96; H159 7.77 7.46 16.62; Si161 5.59 7.45 16.36; Cl162 5.59 5.83 17.69; Cl163 5.59 9.10 17.67", "the saddle": "Si10 3.05 7.46 15.22; Si11 8.03 7.46 15.12; Si12 10.47 7.46 15.22; Si23 7.54 5.55 13.91; Si27 7.54 9.36 13.91; H159 8.01 7.48 17.01; Si161 6.38 7.46 16.78; Cl162 6.00 5.80 17.95; Cl163 5.96 9.14 17.91", "the path's end": "Si10 3.04 7.46 15.21; Si11 8.12 7.46 15.21; Si12 10.52 7.46 15.21; Si23 7.54 5.58 13.96; Si27 7.54 9.34 13.95; H159 8.18 7.51 18.45; Si161 7.19 7.47 17.36; Cl162 6.02 5.81 17.68; Cl163 5.97 9.11 17.63"}, "run_times": ["relaxations with the learned potential PET-MAD and D3(BJ) (160 atoms): 23 s on 8 vCPUs (AMD EPYC).", "search for the step's paths with the learned potential PET-MAD and D3(BJ) (163 atoms): 3,169 s on 16 vCPUs (AMD EPYC).", "r²SCAN+rVV10 relaxation in our DFT code, with the learned potential PET-MAD choosing the steps, 4 runs (160 to 163 atoms): 48 to 129 s each on 16 vCPUs (AMD EPYC).", "r²SCAN+rVV10 single point in our DFT code, with a search for lower electronic states, 7 runs (160 to 163 atoms): 141 to 292 s each on 16 vCPUs (AMD EPYC, Intel Xeon).", "r²SCAN+rVV10 relaxation of a molecule in our DFT code, with the learned potential PET-MAD choosing the steps (3 atoms): 15 s on 8 vCPUs (AMD EPYC).", "r²SCAN+rVV10 single point of a molecule in our DFT code, with a search for lower electronic states (3 atoms): 24 s on 8 vCPUs (AMD EPYC).", "r²SCAN+rVV10 search for saddles and their ends in our DFT code, with the learned potential PET-MAD choosing the steps (163 atoms): 918 s on 16 vCPUs (AMD EPYC).", "rev-vdW-DF2 single point of a molecule in our DFT code, with a search for lower electronic states (3 atoms): 11 s on 8 vCPUs (AMD EPYC).", "RPBE single point of a molecule in our DFT code, with a search for lower electronic states (3 atoms): 6 s on 8 vCPUs (AMD EPYC).", "HSE06-D3(BJ) single point of a molecule in our DFT code, with a search for lower electronic states (3 atoms): 16 s on 8 vCPUs (AMD EPYC).", "ωB97M-V single point of a molecule in our DFT code, with a search for lower electronic states (3 atoms): 31 s on 8 vCPUs (AMD EPYC).", "rev-vdW-DF2 single point in our DFT code, with a search for lower electronic states (160 atoms): 92 s on 16 vCPUs (AMD EPYC).", "RPBE single point in our DFT code, with a search for lower electronic states (160 atoms): 77 s on 16 vCPUs (Intel Xeon).", "HSE06-D3(BJ) single point in our DFT code, with a search for lower electronic states (160 atoms): 27 s on one H200.", "ωB97M-V single point in our DFT code, with a search for lower electronic states (160 atoms): 61 s on one H200.", "rev-vdW-DF2 single points on 3 structures in our DFT code, with a search for lower electronic states (163 atoms): 284 s on 16 vCPUs (AMD EPYC).", "RPBE single points on 3 structures in our DFT code, with a search for lower electronic states (163 atoms): 200 s on 16 vCPUs (AMD EPYC).", "HSE06-D3(BJ) single points on 3 structures in our DFT code, with a search for lower electronic states (163 atoms): 57 s on one H200.", "ωB97M-V single points on 3 structures in our DFT code, with a search for lower electronic states (163 atoms): 184 s on one H200.", "r²SCAN+rVV10 force constants by finite differences in our DFT code, 4 runs (160 to 163 atoms): 482 to 1,263 s each on 16 vCPUs (AMD EPYC, Intel Xeon).", "r²SCAN+rVV10 force constants by finite differences in our DFT code (3 atoms): 42 s on 8 vCPUs (AMD EPYC)."]}